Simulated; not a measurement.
{"formula": "C10H8Br2Cl2CuN2", "space_group": "P2_1/c", "property": "relaxed structure and formation energy", "method": {"name": "r²SCAN+rVV10", "program": "dft", "known_error": "On molecular and organic crystals with hydrogen in our tests, none with a Hubbard U, it put 14 formation energies 0.1 eV per atom below their measured enthalpies, and made volumes 5% too small, on average. Its competing phases and elements may have used any of our builds. Put on one zero, their energies agreed within 0.13 meV per atom in nine of ten, but about one magnetic run in fifty ended in another state."}, "notes": ["The hull is built from a list of measured and predicted phases of these elements, in the same method. Most of those were relaxed by a learned potential and then loosely by DFT, which in a few left the potential's cell as it was.", "In our tests the cohesive energies of 22 transition metals missed by 0.4 eV per atom on average, and a compound carries its elements' errors in proportion.", "The formation energy leaves out zero-point energy, which matters with so much hydrogen.", "The cohesive energy is relative to free atoms, and not to free molecules.", "An organic compound can lie far above the hull and still keep, since its bonds change only over high barriers.", "The groups are judged by their atoms' distances, and leave out bonds to metals.", "A label such as H1 counts that element's sites, in the structure's order.", "Our list of phases has no other structure of this formula, so none was compared.", "r²SCAN binds monovalent Cu in halides too weakly against divalent Cu and the metal, by 0.3 to 0.5 eV for each Cu atom in our tests against measurement. So it makes the real CuCl, CuBr and CuI unstable, and halides with less Cu too stable.", "Without a U, the gap in r²SCAN+rVV10 of a compound with moments on an open d shell can be several times too narrow.", "r²SCAN+rVV10 can choose the wrong magnetic order, or give one to a crystal that really has none."], "caution": "Some of these results are doubtful; see the notes after them.", "values": {"formation_energy_eV_per_atom": -0.084, "energy_above_hull_meV_per_atom": 306, "cohesive_energy_eV_per_atom": 4.69, "band_gap_eV": 1.41, "gap_is_direct": false, "least_direct_gap_eV": 2.14, "density_g_per_cm3": 2.25, "volume_Å3_per_atom": 13.32, "magnetic_order": "ferromagnetic", "kind_of_order_is_decided_in_this_method": false, "net_moment_μB_per_formula_unit": 1.0, "covalent_groups_of_non_metals_per_formula_unit": {"C5H4BrN": 2}, "dimensions_of_bonding": 0, "is_polar": false, "nearest_neighbours_Å": {"H–C": 1.08, "N–C": 1.33, "C–Br": 1.89, "N–Cu": 1.97, "Cu–Cl": 2.27}, "neighbours": {"N": "2 C at 1.33 and 1.34 Å (119° apart) and 1 Cu at 1.97 Å", "H1, H2, H3 and H4": "1 C at 1.08 Å", "Cu": "2 N at 1.97 Å (180° apart) and 2 Cl at 2.27 Å [CuN₂Cl₂ square]", "C1": "1 N at 1.33 Å, 1 C at 1.39 Å (N–C–C 123°) and 1 Br at 1.89 Å", "C2, C4 and C5": "1 H at 1.08 Å and 2 C at 1.38 to 1.39 Å (C–C–C 118 to 120°)", "C3": "1 H at 1.08 Å, 1 N at 1.34 Å and 1 C at 1.38 Å (N–C–C 122°)", "Br": "1 C at 1.89 Å", "Cl": "1 Cu at 2.27 Å"}, "lowest_mixture_of_other_formulas": [{"formula": "NH4Cl", "space_group": "P-43m", "share_of_atoms": 0.48, "formation_energy_eV_per_atom": -0.706, "structure_is_from": "the Materials Project"}, {"formula": "C", "share_of_atoms": 0.4}, {"formula": "CuBr2", "space_group": "C2/m", "share_of_atoms": 0.12, "formation_energy_eV_per_atom": -0.422, "structure_is_from": "the Materials Project"}], "energy_above_that_mixture_meV_per_atom": 306}, "structure": {"cell": {"a": 8.456, "b": 6.314, "c": 14.213, "beta": 118.65}, "sites": [["N", "4e", 0.2651, 0.0008, 0.0694], ["H", "4e", 0.2176, 0.5018, 0.2951], ["H", "4e", 0.28, 0.7121, 0.1404], ["H", "4e", 0.3809, 0.1994, 0.2684], ["H", "4e", 0.3937, 0.6953, 0.91], ["Cu", "2a", 0, 0, 0], ["C", "4e", 0.353, 0.162, 0.0556], ["C", "4e", 0.3635, 0.502, 0.3324], ["C", "4e", 0.3592, 0.6617, 0.6321], ["C", "4e", 0.4548, 0.1671, 0.8177], ["C", "4e", 0.4605, 0.6711, 0.3966], ["Br", "4e", 0.2081, 0.116, 0.4666], ["Cl", "4e", 0.0122, 0.1723, 0.1432]], "relaxed_in": "r²SCAN+rVV10", "before_relaxation": {"source": "a measured one from the Crystallography Open Database", "space_group": "P2_1/c", "cell": {"a": 8.49, "b": 6.386, "c": 14.47, "beta": 119.2}, "sites": [["N", "4e", 0.2679, 0.003, 0.0704], ["H", "4e", 0.2316, 0.5043, 0.299], ["H", "4e", 0.3013, 0.7292, 0.1421], ["H", "4e", 0.3851, 0.2239, 0.2734], ["H", "4e", 0.3981, 0.7128, 0.9062], ["Cu", "2a", 0, 0, 0], ["C", "4e", 0.3569, 0.1616, 0.0568], ["C", "4e", 0.3597, 0.5046, 0.3322], ["C", "4e", 0.3637, 0.6568, 0.6324], ["C", "4e", 0.45, 0.1614, 0.8173], ["C", "4e", 0.4571, 0.6707, 0.3957], ["Br", "4e", 0.2119, 0.1185, 0.469], ["Cl", "4e", 0.0111, 0.1717, 0.1387]]}}, "measured": ["Measured at 85 K: a = 8.490 Å, b = 6.386 Å, c = 14.470 Å and β = 119.20° (Awwadi et al., Crystal Growth & Design, 2006; COD 4508750). The relaxed volume is 2.8% smaller. In the measured cell, the relaxed fractional coordinates put every atom but H within 0.07 Å of its measured place, and every H within 0.21 Å. A measured place of H is often rough, above all where it was found with X-rays, which hardly see H and put it too near the atom that it is bonded to."], "notes_on_the_results": {"notes": ["DFT reaches this structure both by itself and after a learned potential has taken the relaxation's first steps. No distortion of lower symmetry was looked for, except any that an order of spins or orbitals brings, so the crystal may be unstable against one.", "The lowest orders that were compared lie within 1 meV per magnetic atom of each other, so in this method the crystal would order only below about 10 K, if at all, unless other pairs of spins couple more strongly.", "The strongest bonds, judged by their lengths, form separate CuC₁₀N₂H₈Br₂Cl₂ groups, and the shortest contact between those is H–Cl at 2.71 Å. Between atoms other than H it is Br–Cl at 3.31 Å.", "The formation energy is relative to N₂ molecules, H₂ molecules, fcc Cu, graphite, solid Br₂ and Cl₂ molecules.", "The magnetic order is undecided, since the lowest states are too close to rank with confidence.", "The band gap runs from the top of the valence bands at the zone-boundary point k = (0, 0.5, 0.5) in the majority spin to the bottom of the conduction bands at the zone-boundary point k = (0.5, 0, 0) in the other. The least direct gap within one spin lies at the zone-boundary point k = (0.5, 0, 0). Here k is in the reciprocal axes of the conventional cell."]}, "run_times": {"relaxation_and_ground_state": ["The learned potential PET-MAD, first guess at the structure, which DFT may not use (50 atoms): 15 s on 4 vCPUs (Intel Xeon).", "r²SCAN+rVV10 single point, 15 runs: from 6 s (50 atoms, 12 k-points, light settings) to 30 s (100 atoms, 9 k-points, spin-polarised, light settings) on 16 vCPUs, summing to 4.3 min.", "r²SCAN+rVV10 relaxation, 4 runs (50 atoms, spin-polarised): from 36 s (12 k-points, 8 steps) to 1.8 min (18 k-points, 11 steps) on 16 vCPUs (Intel Xeon), summing to 4.3 min.", "r²SCAN+rVV10 single point with band energies, 3 runs (50 atoms, 60 k-points, spin-polarised): from 27 s (bands at 27 k-points) to 73 s (bands at 47 k-points) on 16 vCPUs, summing to 2.5 min.", "Together these used 3.0 vCPU-hours."]}}